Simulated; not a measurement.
{"formula": "MnAg2Au", "space_group": "I4/mmm", "property": "orbital make-up of the electronic states", "method": {"name": "r²SCAN, with Löwdin's projections of the states", "program": "our DFT code", "known_error": "In our tests on 61 crystals, our DFT code and VASP agreed within 0.05 eV on a centre and 1 point on a share nine times in ten, but another choice of orbitals often changes a share by 10 to 60% of itself, and typically moves a centre by 0.1 eV, or by 0.3 for an early metal's d and 0.7 for a metal's p."}, "notes": ["Our DFT code projects the states on free atoms' orbitals, made orthogonal by Löwdin's method, and our own script averages over energy, so counts and shares are approximate.", "A shell's centre is the mean energy of the middle 80% of its filled states, over all its element's atoms, and its marks are the means around their 10% and 90% points. Its count includes its share of the bonds, so a formally empty shell has one too.", "Energies are from the Fermi level, and states are counted down to −12 eV. A shell may have gaps between its marks, so its centre is a mean and needn't be a level. Weight in a distant band can pull a mark far out, and the centre too.", "Densities of states are of both spins, and are converged to about 5%, except beside narrow peaks and in dips. Those at the Fermi level are averaged over about 0.1 eV, so beside a steep edge they take in its tail.", "These states are calculated without spin–orbit coupling, which would split Au 5d.", "The remaining notes are on the crystal's structure and ground state.", "A non-collinear magnetic order, of which none was calculated, may be lower.", "r²SCAN can give a metal moments that are too large, or that the real one lacks, and can choose the wrong order."], "caution": "Some of these results are doubtful; see the notes after them.", "structure": {"cell": {"a": 3.995, "c": 8.466}, "sites": [["Mn", "2a", 0, 0, 0], ["Ag", "4d", 0, 0.5, 0.25], ["Au", "2b", 0, 0, 0.5]], "relaxed_in": "r²SCAN", "starting_structure": "a calculated one from the Alexandria database"}, "values": {"filled_shells": {"Mn 3d": {"electrons_per_atom": 5.4, "centre_eV": -3.67, "lower_mark_eV": -5.6, "upper_mark_eV": -2.2}, "Ag 4d": {"electrons_per_atom": 9.8, "centre_eV": -5.01, "lower_mark_eV": -6.4, "upper_mark_eV": -3.4}, "Au 5d": {"electrons_per_atom": 9.7, "centre_eV": -4.8, "lower_mark_eV": -6.3, "upper_mark_eV": -3.1}}, "states_at_the_fermi_level_per_eV_per_atom": 0.31, "mean_states_per_eV_per_atom_in_ranges_from_the_fermi_level": {"−1.5 to 0 eV": 0.3, "−0.3 to 0 eV": 0.34, "0 to 0.3 eV": 0.32, "0 to 1.5 eV": 0.47}, "shares_at_the_fermi_level_percent": {"Mn 3d": 24, "Ag 4d": 7, "Au 5d": 4, "the rest": 66}, "states_at_the_fermi_level_per_eV_per_atom_of_its_element": {"Mn 3d": 0.29, "Ag 4d": 0.04, "Au 5d": 0.05}}, "ground_state": {"method": "r²SCAN", "program": "our DFT code", "energy_above_hull_meV_per_atom": 71, "magnetic_order": "antiferromagnetic"}, "notes_on_the_results": {"notes": ["Within 1.5 eV of the Fermi level the density of states, per eV and atom and averaged over about 0.1 eV, is highest (1.14) at the upper end of that range. Within 1.5 eV of the Fermi level it is lowest (0.26) at −1.45 eV.", "The rest of the states lies in shells that aren't named, such as most elements' outer s, or in no orbital, as between the atoms. At the Fermi level it is so large that the named shells are a poor description. Most metals' empty p shells aren't projected on, so their neighbours' counts and shares take in part of that weight.", "The remaining notes are on the crystal's structure and ground state.", "In its magnetic order, a distortion strains the crystal by up to 0.2%, which is averaged out in the structure that is given."]}, "run_times": {"this_property": ["Our DFT code, r²SCAN single point with density of states (16 atoms, 300 k-points, 1,620-point k-mesh for the density of states, spin-polarised): 5.3 min on 16 vCPUs (AMD EPYC)."]}}